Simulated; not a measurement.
{"formula": "HoTaO4", "space_group": "C2/c", "property": "large polarons", "method": {"name": "r²SCAN, by Fröhlich's model and Feynman's solution of it, from the band masses, the Born charges and the vibrations at Γ", "program": "our DFT code", "known_error": "In our tests on six simple semiconductors and halides, the electrons' coupling lay within 20% of the value that follows from measurements in five (listed by Devreese, arXiv:cond-mat/0004497) and was half of it in CuCl (whose measured phonon we took from memory), and holes, edges of d or f bands and compounds of Pb, Bi or Po weren't tested; none of those tests used our PAW files with 4f in the core."}, "notes": ["Spin–orbit coupling is left out. Where an edge is made of the levels of Ta, other than s levels, it can change that carrier's mass severalfold, and the other values change with the mass.", "With 4f held in the core, the band edges are those of the other electrons, and the real crystal may have a 4f level between them.", "Masses are in electron masses, at the polar phonons' energy from each band edge, and α is the Fröhlich coupling. The model leaves out short-range forces, which can trap a carrier whatever its α.", "Here k is in the reciprocal vectors of the cell that is given.", "The remaining notes are on the crystal's structure and ground state.", "Ho is calculated as trivalent, with its 4f electrons held in the core, so their moment and levels are left out. Its PAW file is pslibrary's, regenerated with an added f projector that was set by agreement with VASP.", "The gap in r²SCAN is usually too narrow, but the 4f levels that are left out, above all Pr's and Tb's, can really lie inside a wide gap, and make the real one narrower still.", "The ground state's values with spin–orbit coupling are our DFT code's without it, plus the changes that VASP finds in r²SCAN, since our DFT code can't add it with our PAW files that hold 4f electrons in the core."], "values": {"electron_frohlich_coupling": null, "electron_polaron_binding_meV": null, "electron_polaron_mass_m_e": null, "hole_frohlich_coupling": 3.99, "hole_polaron_binding_meV": 287, "hole_polaron_mass_m_e": 7.3, "mean_longitudinal_polar_phonon_meV": 68}, "structure": {"cell": {"a": 6.963, "b": 10.901, "c": 5.048, "beta": 130.83}, "sites": [["Ho", "4e", 0, 0.1312, 0.25], ["Ta", "4e", 0, 0.6026, 0.25], ["O", "8f", 0.1587, 0.2894, 0.6604], ["O", "8f", 0.2442, 0.4687, 0.2133]], "relaxed_in": "r²SCAN", "starting_structure": "a calculated one from the Materials Project"}, "ground_state": {"method": "r²SCAN", "program": "our DFT code", "energy_above_hull_meV_per_atom": 0, "magnetic_order_without_4f_moments": "none"}, "notes_on_the_results": {"notes": ["ε∞ is 4.32 and ε₀ is 18.6, and 1/ε∞ − 1/ε₀, as a mean over directions, is 0.175. The longitudinal polar modes that screen most lie between 33 and 102 meV. One mean stands for them only roughly.", "Electrons, at a point near k = (0.08, 0, 0.37): the conductivity mass is 1.6, and α uses ⟨√m⟩² = 1.5. Summed over the polar modes, α is 3.14, and with a mean phonon of 68 meV the length √(ħ/2mω) is 6.1 Å. The polaron is bound by 222 meV, and its mass is 3.3. With the band's anisotropy, the coupling adds to the polaron's mass, to first order, as α = 3.46 would in a round band. By direction and band, the masses run from about 0.89 to 2.8 or more, so one mass stands for them only roughly. None of these numbers for the electrons counts as a value, since in r²SCAN another valley at the zone-boundary point k = (0, 1, 0), or a flat stretch of the band, lies within 0.05 eV of their edge, and the model leaves that out.", "Holes, at Γ: the conductivity mass is 2.3, and α uses ⟨√m⟩² = 2.5. Summed over the polar modes, α is 3.99, and with a mean phonon of 68 meV the length √(ħ/2mω) is 4.8 Å. The polaron is bound by 287 meV, and its mass is 7.3. With the band's anisotropy, the coupling adds to the polaron's mass, to first order, as α = 4.91 would in a round band. By direction and band, the masses run from about 0.93 to 6.2 or more, so one mass stands for them only roughly. So heavy a carrier, with so short a length, may really be a small polaron, which this model doesn't describe. The band is no ellipsoid, and by a rough estimate its warping could change the polaron's mass by a tenth to a fifth. Another valley at a point near k = (0.38, 1, −0.39), 0.15 eV further from the gap, is left out.", "Each band within 0.12 eV of an edge is calculated out to 0.4 Å⁻¹ from it, and interpolated smoothly between the calculated directions. The conductivity mass is from the carriers' mean squared speed in those bands, by Boltzmann's weights. Their kT is set to two fifths of the phonons' energy, so that a parabolic band's current would be carried at that energy.", "For the coupling and the range of masses, a band is taken as a parabola in each direction, which understates α and the polaron's mass where it flattens further out. Where it doesn't reach the phonons' energy, the parabola is fitted where it comes nearest to that, and is rough. In the coupling, a split-off band counts by its Boltzmann factor at 300 K, or is left out if it's over 0.04 eV away and flat in some direction. A polaron's mass is the conductivity mass times the factor that Feynman's whole solution gives for the ellipsoid that best fits its band."]}, "run_times": {"this_property": ["Our DFT code, r²SCAN DFPT Γ-point phonons, permittivity and Born charges with their ground state (12 atoms, 75 k-points, 144-point k-mesh for the field's response in a reduced basis, 672-point k-mesh for the sum of the electric susceptibility): 11 min on 4 vCPUs (Intel Xeon 6975P-C).", "Our DFT code, r²SCAN single point with band energies (12 atoms, 75 k-points, bands at 197 k-points): 5 s on 16 vCPUs (AMD EPYC).", "Our DFT code, r²SCAN single point with band energies, 7 runs (12 atoms, 75 k-points): from 6 s (bands at 1 k-point) to 15 s (bands at 105 k-points) on 4 vCPUs (Intel Xeon), summing to 59 s.", "Together these used 48 vCPU-minutes."]}}